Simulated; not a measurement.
{"formula": "MgCrRh14", "space_group": "P4/mmm", "property": "relaxed structure and formation energy", "method": {"name": "r²SCAN", "program": "dft", "known_error": "On magnetic metals in our tests, it missed measured formation enthalpies by 0.08 eV per atom and volumes by 2% on average. Its competing phases and elements may have used any of our builds. Put on one zero, their energies agreed within 0.13 meV per atom in nine of ten, but about one magnetic run in fifty ended in another state."}, "notes": ["A learned potential took the relaxation's first steps, and DFT finished it. No distortion of lower symmetry was looked for, except any that an order of spins or orbitals brings, so the crystal may be unstable against one.", "The hull is built from a list of measured and predicted phases of these elements, in the same method. Most of those were relaxed by a learned potential and then loosely by DFT, which in a few left the potential's cell as it was.", "In our tests the cohesive energies of 22 transition metals missed by 0.4 eV per atom on average, and a compound carries its elements' errors in proportion.", "The states at the Fermi level are averaged over about 0.1 eV.", "A label such as Rh1 counts that element's sites, in the structure's order.", "The formation energy is relative to hcp Mg, antiferromagnetic bcc Cr and fcc Rh.", "Our list of phases has no other structure of this formula, so none was compared.", "r²SCAN puts the magnetic metals Cr, Fe and Co too low in energy beside many of their compounds, so one that has been made can seem unstable, most of all where that element is among its competing phases. In our tests, the formation energies of CoSb, Co₂P, Zr₂Co, HfCo₂, FeGe, FeSi and Cr₃Si lay about 0.1 to 0.2 eV per atom above measured ones, but those of Pt's alloys with Cr or Fe (CrPt₃, FePt, FePt₃ and Fe₃Pt) lay about as far below.", "r²SCAN can give a metal moments that are too large, or that the real one lacks, and can choose the wrong order."], "structure": {"cell": {"a": 5.376, "c": 7.639}, "sites": [["Mg", "1a", 0, 0, 0], ["Cr", "1c", 0.5, 0.5, 0], ["Rh", "1b", 0, 0, 0.5], ["Rh", "1d", 0.5, 0.5, 0.5], ["Rh", "2e", 0, 0.5, 0.5], ["Rh", "2f", 0, 0.5, 0], ["Rh", "8r", 0.2523, 0.2523, 0.2526]], "relaxed_in": "r²SCAN", "before_relaxation": {"source": "a calculated one from the Alexandria database", "space_group": "P4/mmm", "cell": {"a": 5.423, "c": 7.715}, "sites": [["Mg", "1a", 0, 0, 0], ["Cr", "1c", 0.5, 0.5, 0], ["Rh", "1b", 0, 0, 0.5], ["Rh", "1d", 0.5, 0.5, 0.5], ["Rh", "2e", 0, 0.5, 0.5], ["Rh", "2f", 0, 0.5, 0], ["Rh", "8r", 0.2532, 0.2532, 0.2505]]}}, "values": {"formation_energy_eV_per_atom": -0.089, "energy_above_hull_meV_per_atom": 25, "cohesive_energy_eV_per_atom": 5.17, "band_gap_eV": 0.0, "states_at_fermi_level_per_eV_per_atom": 1.03, "unenhanced_sommerfeld_coefficient_mJ_per_K2_per_mol_of_atoms": 2.44, "density_g_per_cm3": 11.41, "volume_Å3_per_atom": 13.8, "magnetic_order": "antiferromagnetic", "kind_of_order_is_decided_in_this_method": true, "net_moment_μB_per_formula_unit": 0.0, "dimensions_of_bonding": 3, "is_polar": false, "nearest_neighbours_Å": {"Rh–Rh": 2.66, "Cr–Rh": 2.69, "Mg–Rh": 2.69}, "neighbours": {"Mg": "12 Rh (4 at 2.69 and 8 at 2.72 Å) [cuboctahedron]", "Cr": "12 Rh (4 at 2.69 and 8 at 2.70 Å) [cuboctahedron]", "Rh1, Rh2 and Rh3": "12 Rh at 2.67 to 2.69 Å [cuboctahedron]", "Rh4": "2 Mg at 2.69 Å, 2 Cr at 2.69 Å and 8 Rh at 2.71 Å [cuboctahedron]", "Rh5": "10 Rh at 2.66 to 2.71 Å, 1 Cr at 2.70 Å and 1 Mg at 2.72 Å [cuboctahedron]"}, "shortest_distances_of_other_pairs_Å": {"Mg–Cr": 3.8}, "lowest_mixture_of_other_formulas": [{"formula": "MgRh7", "space_group": "Fm-3m", "share_of_atoms": 0.5, "formation_energy_eV_per_atom": -0.15, "structure_is_from": "Alexandria"}, {"formula": "CrRh3", "space_group": "Pm-3m", "share_of_atoms": 0.25, "formation_energy_eV_per_atom": -0.155, "structure_is_from": "the Materials Project"}, {"formula": "Rh", "share_of_atoms": 0.25}], "energy_above_that_mixture_meV_per_atom": 25}, "run_times": {"relaxation_and_ground_state": ["The learned potential PET-OMat, first guess at the structure, which DFT may not use (16 atoms): 10 s on 4 vCPUs (AMD EPYC).", "r²SCAN single point, 4 runs (16 atoms): from 27 s (192 k-points, light settings) to 94 s (36 k-points, spin-polarised) on 4 vCPUs (Intel Xeon), summing to 3.7 min.", "r²SCAN single point, 9 runs (spin-polarised): from 11 s (16 atoms, 250 k-points, light settings) to 66 s (32 atoms, 96 k-points, light settings) on 16 vCPUs, summing to 5.3 min.", "r²SCAN relaxation, 2 runs (spin-polarised): 41 s (16 atoms, 245 k-points, 5 steps) and 41 s (32 atoms, 100 k-points, 4 steps) on 16 vCPUs (Intel Xeon).", "r²SCAN single point with band energies (32 atoms, 384 k-points, bands at 69 k-points, spin-polarised): 2.2 min on 16 vCPUs (Intel Xeon).", "Together these used 2.6 vCPU-hours."]}}